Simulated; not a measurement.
{"formula": "LaSbOTe2", "space_group": "P4/nmm", "property": "plasma frequency and Fermi velocity", "method": {"name": "r²SCAN+rVV10", "program": "The DFT code and BoltzTraP2 26.3.1", "known_error": "In our tests on 28 metals, its plasma frequencies missed the measured ones by 13% in the median and were mostly too high, most of all in the magnets Fe and FeSn, at 1.7 and 2.6 times the measured."}, "caution": "Some of these results are doubtful; see the notes after them.", "values": {"plasma_frequency_eV": null, "rms_fermi_velocity_1e5_m_per_s": null, "resistivity_times_mean_free_path_1e-16_ohm_m2": null}, "structure": {"origin_choice": 2, "cell": {"a": 4.238, "c": 15.546}, "sites": [["La", "2c", 0.25, 0.25, 0.0748], ["Sb", "2c", 0.25, 0.25, 0.6348], ["O", "2a", 0.75, 0.25, 0], ["Te", "2c", 0.25, 0.25, 0.3985], ["Te", "2c", 0.25, 0.25, 0.8124]], "relaxed_in": "r²SCAN+rVV10", "starting_structure": "a calculated one from the Alexandria database"}, "ground_state": {"method": "r²SCAN+rVV10", "program": "dft", "energy_above_hull_meV_per_atom": 43, "magnetic_order": "none"}, "notes_on_the_results": {"notes": ["The sums over the Fermi surface are at 300 K, without spin–orbit coupling. The plasma frequency is Drude's, unscreened. All electrons are taken to have one mean free path λ, which isn't calculated. Correlations that make electrons heavier are left out. The figures below failed a check, so they are only a guide, and aren't given as values.", "The plasma frequency is 0.96 eV in the ab plane and 0.04 along c, with a root mean square of 0.79. The root-mean-square velocity is 6.87 × 10⁵ m/s. On their own k-mesh, these sums have 0.014 states per eV and atom at the Fermi level.", "The resistivity times λ is 417 × 10⁻¹⁶ Ω m² in the ab plane and 67000 along c, with a harmonic mean of 623. A product of over 999 isn't given as a value, since it is only rough, and the k-mesh's noise can make it far too low.", "With under 0.02 states per eV and atom at the Fermi level the sums are unsure, since the k-meshes may miss or misjudge such small pockets of carriers. The valence and conduction bands overlap by next to nothing, if at all, so the number of carriers depends strongly on the temperature.", "These figures aren't settled: between the two densest k-meshes that were used, the lowest, the middle and the highest plasma frequency differ by 0.06, 0.10 and 0.10 eV, and their root mean square by 10%.", "A plasma frequency under 0.2 eV may be mostly the k-mesh's noise.", "A check of the slopes at some points suggests that the interpolation makes the plasma frequency about 6% too low.", "The remaining notes are on the crystal's structure and ground state.", "The ground state's bands, in r²SCAN+rVV10, touch or overlap only slightly, and that functional can close a real gap."]}, "run_times": {"this_property": ["r²SCAN+rVV10 single point with band energies, 19 runs (10 atoms, 243 k-points): from 9 s (bands at 40 k-points) to 91 s (bands at 1,645 k-points) on 16 vCPUs, summing to 13 min.", "BoltzTraP2, band interpolation and Boltzmann transport, 5 runs (10 atoms): from 4 s (5 bands, 84 irreducible k-points) to 17 s (5 bands, 1,224 irreducible k-points) on 4 vCPUs (AMD EPYC), summing to 35 s.", "BoltzTraP2, band interpolation and Boltzmann transport, 2 runs (10 atoms): 51 s (5 bands, 3,289 irreducible k-points) and 5.4 min (6 bands, 8,910 irreducible k-points) on 32 vCPUs.", "Together these used 6.8 vCPU-hours."]}}